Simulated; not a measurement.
{"formula": "W3MoTe4Se4", "space_group": "P-6m2", "property": "Bader charges", "method": {"name": "r²SCAN+rVV10, with Bader's analysis of the density", "program": "our DFT code", "known_error": "In our tests on over 100 crystals, our DFT code's and VASP's mean charges of an element differed by 0.01 e in the median, and by about 0.3 e at most, in perchlorates, where our DFT code's match a calculation with all the electrons."}, "notes": ["Sites are numbered by element in the order of the structure's list, and are given only where an element's atoms differ by 0.05 e or more.", "A Bader charge is not an oxidation state: in a salt it's usually smaller, and in an alloy it also counts how the atoms share the space.", "Our own script averages the atoms' charges, and gives any maximum of the density on a bond between two like atoms of a non-metal or metalloid to those atoms.", "The values leave out spin–orbit coupling.", "The remaining notes are on the crystal's structure and ground state.", "The ground state's two gaps alone don't show whether spin–orbit coupling has inverted the bands.", "With spin–orbit coupling a gap in r²SCAN+rVV10 is usually too narrow, unless the bands are inverted, so it needn't be nearer the real one than the gap without."], "caution": "The crystal's structure or ground state is in some doubt; see the notes after the results.", "structure": {"cell": {"a": 3.416, "c": 27.348}, "sites": [["W", "1a", 0, 0, 0], ["W", "2h", "1/3", "2/3", 0.2505], ["Mo", "1b", 0, 0, 0.5], ["Te", "2g", 0, 0, 0.1829], ["Te", "2g", 0, 0, 0.3181], ["Se", "2h", "1/3", "2/3", 0.0595], ["Se", "2h", "1/3", "2/3", 0.4407]], "relaxed_in": "r²SCAN+rVV10", "starting_structure": "a calculated one from the Alexandria database"}, "values": {"mean_charges_e": {"W": 0.86, "Mo": 1.1, "Te": -0.33, "Se": -0.59}, "charges_of_unlike_sites_e": {"W1": 1.2, "W2": 0.69, "Se1": -0.61, "Se2": -0.56}, "mean_basin_volumes_Å3": {"W": 15.8, "Mo": 14.4, "Te": 28.5, "Se": 25.2}}, "ground_state": {"method": "r²SCAN+rVV10", "program": "our DFT code", "energy_above_hull_meV_per_atom": 60, "magnetic_order": "none"}, "notes_on_the_results": {"notes": ["The remaining notes are on the crystal's structure and ground state.", "The crystal's relaxation began in space group P3m1 with 12 atoms in the primitive cell, and ended within 0.03 Å of the higher symmetry of space group P-6m2.", "In r²SCAN+rVV10, a gap as narrow as this crystal's is often half the real one, or less."]}, "run_times": {"this_property": ["Our DFT code, r²SCAN+rVV10 single point with Bader charges (12 atoms, 242 k-points): 74 s on 4 vCPUs (AMD EPYC)."]}}